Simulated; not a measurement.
{"formula": "AgCuSe", "space_group": "Cmcm", "property": "lattice thermal conductivity", "of": {"temperature_K": 300}, "method": {"name": "the phonons' Boltzmann equation with three-phonon, four-phonon and isotope scattering, and wave-like tunnelling between branches, on forces from r²SCAN", "program": "The DFT code, phono3py 4.13 and FourPhonon 1.3, with our own scripts for the force constants", "known_error": "In our tests near 300 K, some in PBEsol, crystals that were too anharmonic for this method or had imaginary modes came out at 0.3 to 4 times the measured value."}, "notes": ["The crystal is taken as perfectly ordered, and any mixing of its elements on one kind of site, as in a solid solution, would usually lower the conductivity, and greatly if their masses differ widely.", "Wavevectors q are in the reciprocal axes of the conventional cell. After ≡ comes the shortest equivalent one.", "The remaining notes are on the crystal's structure and ground state.", "r²SCAN puts Cu's and Ag's filled d levels too high, so such a compound's gap is typically 0.6 to 1.1 eV too narrow, and can close."], "caution": "Some of these results are doubtful; see the notes after them.", "values": {"conductivity_W_per_m_K": null}, "structure": {"cell": {"a": 4.073, "b": 7.248, "c": 8.142}, "sites": [["Ag", "4a", 0, 0, 0], ["Cu", "4c", 0, 0.455, 0.25], ["Se", "4c", 0, 0.7855, 0.25]], "relaxed_in": "r²SCAN", "starting_structure": "a calculated one from the Open Quantum Materials Database"}, "ground_state": {"method": "r²SCAN", "program": "dft", "energy_above_hull_meV_per_atom": 42, "magnetic_order": "none"}, "notes_on_the_results": {"notes": ["The conductivity isn't settled, since at 300 K the calculated widths of its phonons are on average 28.7% of their frequencies, counting none as over 100%, and we trust this perturbation theory only up to 8%. Without four-phonon scattering, whose calculated rates are unsure once they are so high, the mean width would be 16.7%. The fitted force constants give no imaginary phonon.", "The solution itself came to 0.52 W/(m K), as a mean over directions. That and the figures below may be far off, and count as no values. In our tests, crystals that were too anharmonic mostly came out at 0.4 to 0.9 times their measured conductivities, but CuI at 4 times. The force constants were fitted to the forces in 156 randomly displaced supercells, without the long-range forces of Born charges, for which the crystal's gap in r²SCAN is too narrow.", "By direction, the solution came to 0.42 W/(m K) along a, 0.47 along b and 0.67 along c.", "The heat capacity is 2.00 MJ/(m³ K). In displacements as large as classical thermal motion's, the cubic forces are 29% of the harmonic ones. The strongest bonds set that figure, which says little of a loosely held atom. Over all the modes, most of which carry little heat, the phonons' widths are on average 28.7% of their frequencies, and would be 16.7% without four-phonon scattering. Four-phonon collisions make 36% of the scattering of those that carry the heat.", "Half of the heat is carried by phonons below 94 cm⁻¹, and nine tenths below 182, in a spectrum that reaches 251. Half is carried by free paths of over 0.79 nm, in modes that hold 7.8% of the heat capacity. Half is carried by phonons that are faster than 1.7 km/s, and half by those that live longer than 0.45 ps. These medians follow whichever modes still carry the heat, so more scattering can raise them.", "By frequency, in steps of 20 cm⁻¹ from zero, the shares of the heat are 20, 16, 6, 4, 9, 10, 14, 5, 6 and 6%, with 5% above 200. By branch, counted from the lowest at each wavevector, the first 6 carry 12, 14, 7, 2, 2 and 2%, and the other 12 together 61%.", "These are the 8 modes with the largest shares of the heat on this mesh of 1,890 wavevectors, each with its number of equivalent wavevectors, its frequency, speed and lifetime, and their joint share: branch 2 at q = (0, 1/9, 0), ×2, 8 cm⁻¹, 1.5 km/s, 43 ps, 1.8%; branch 2 at q = (1/15, 0, 0), ×2, 8 cm⁻¹, 1.5 km/s, 34 ps, 1.5%; branch 3 at q = (0, 1/9, 1/7), ×4, 21 cm⁻¹, 3.0 km/s, 3.5 ps, 1.1%; branch 3 at q = (0, 1/9, 0), ×2, 19 cm⁻¹, 3.6 km/s, 4.7 ps, 1.1%; branch 2 at q = (0, 1/9, 1/7), ×4, 14 cm⁻¹, 1.8 km/s, 8.8 ps, 1.1%; branch 1 at q = (1/15, 0, 1/7), ×4, 10 cm⁻¹, 1.3 km/s, 17 ps, 1.0%; branch 2 at q = (1/15, 1/9, 1/7), ×8, 15 cm⁻¹, 1.7 km/s, 4.9 ps, 0.9%; branch 2 at q = (0, 2/9, 1/7), ×4, 18 cm⁻¹, 2.0 km/s, 8.5 ps, 0.9%. The modes nearest Γ also stand for the longer waves that the mesh misses, so their shares, and those of the lowest frequencies, depend on the mesh. The four-phonon rates are sampled at random, so the lifetime and share of a mode that is scattered mostly that way can be far off.", "It would be 44% higher without four-phonon scattering, the same with one isotope of each element, and the same by relaxation times, which treat every collision as resisting the flow. Tunnelling between modes gives 37% of it, or 0.19 W/(m K), which is left out of the shares of the heat above. Our own correction for the longest sound waves, which phono3py's mesh samples poorly, gives 4% of the conductivity. In grains of 100 nm, whose walls scatter every phonon, it is 0.51 W/(m K), or 98% as much. That includes 0.19 W/(m K) of tunnelling, which was calculated again with the walls' scattering added to the modes' widths. Of the heat in those grains, tunnelling aside, half is carried below 97 cm⁻¹ and nine tenths below 183, and the lowest three branches carry 31%. With tunnelling, the conductivity within such a grain is 0.41 W/(m K) along a, 0.45 along b and 0.66 along c. Tunnelling isn't calculated again for the mean values without four-phonon scattering and with one isotope of each element, but is held at 0.19 W/(m K).", "By the fitted force constants, the lowest optical mode at Γ is 26 cm⁻¹, moving the atoms mostly along b, with 93% of its kinetic energy on Ag; and the lowest mode of the waves that double the cell, at the zone-boundary point q = (1, 0, 0) ≡ (0, 1, 0), is 17 cm⁻¹, with 88% of its kinetic energy on Ag. Under 40 cm⁻¹ the fit can be off by tens of cm⁻¹, and can hide a weak instability. A mode can be low because its atoms are heavy, so these shares needn't show which atom is held most loosely.", "At 300 K its phonons are strongly damped. Heat then also shifts their frequencies, which is left out, and can change the value by a third or more.", "A separate calculation of its harmonic spectrum, by frozen waves, found no imaginary mode at its own wavevectors.", "The remaining notes are on the crystal's structure and ground state.", "Another structure of this formula, one from Alexandria in space group C2/m, lies 34 meV per atom below the crystal."]}, "run_times": {"this_property": ["Drawing of randomly displaced supercells: 1 s on 4 vCPUs (AMD EPYC).", "r²SCAN single point, 158 runs: from 16 s (18 atoms, 54 k-points) to 1.9 min (30 atoms, 80 k-points) on 16 vCPUs (Intel Xeon), summing to 92 min.", "r²SCAN single point, 2 runs (18 atoms, 36 k-points): 22 to 34 s each on 4 vCPUs (Intel Xeon).", "phono3py and FourPhonon, phonon Boltzmann transport with three-phonon scattering and randomly sampled four-phonon processes, after a fit of force constants to given forces (6 atoms, 1,890 three-phonon q-points): 3.3 min on 16 vCPUs (AMD EPYC).", "Together these used 26 vCPU-hours."]}}